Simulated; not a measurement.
{"formula": "Ca2MgSi2O7", "space_group": "P-42_1m", "property": "the electronic and static permittivities, Born charges and optical vibrations at Γ", "method": {"name": "the dielectric response, starting from the crystal as relaxed in r²SCAN+D3", "program": "our DFT code", "run_in": "r²SCAN+D3", "as_run": ["Our DFT code calculated the response to a field and the vibrations at Γ by perturbation theory in r²SCAN+D3, for the relaxed crystal."], "by_quantity": ["birefringence: r²SCAN+D3, of the electrons alone, at long wavelengths; in size", "refractive index: r²SCAN+D3, of the electrons alone, at long wavelengths"], "in_general": "Perturbation theory gives the electronic permittivity and, except in most magnets, the Born charges. Where it can't take the ground state's functional, another stands in. Harmonic vibrations give the ions' part. Against measurements, r²SCAN's electronic permittivity was typically 5% off (HSE06's 2%), at worst 31% high or 66% low, and the top frequency 3%. Across 120 crystals, r²SCAN's static permittivity was typically 4% off below 20, and 21% above. Our DFT code gives the electrons' response and force constants. A repeat uses VASP. Our own scripts take slopes where runs give only forces or Berry phases, impose symmetry and sum rules, find the modes, and apply Gonze and Lee's formulas."}, "notes": ["Our DFT code calculated the response to a field and the vibrations at Γ by perturbation theory in r²SCAN+D3, for the relaxed crystal."], "structure": {"cell": {"a": 7.79, "c": 4.961}, "sites": [["Ca", "4e", 0.1676, 0.6676, 0.4954], ["Mg", "2a", 0, 0, 0], ["Si", "4e", 0.3588, 0.8588, 0.0691], ["O", "2c", 0, 0.5, 0.8138], ["O", "4e", 0.3582, 0.8582, 0.7467], ["O", "8f", 0.0818, 0.1842, 0.7799]], "relaxed_in": "r²SCAN+D3", "starting_structure": "a calculated one from the Materials Project"}, "values": {"electronic_permittivity": 2.76, "static_permittivity": 10.2, "refractive_index": 1.662, "birefringence": 0.008, "lowest_optical_vibration_at_Γ_in_cm⁻¹": 57, "highest_vibration_at_Γ_without_the_longitudinal_shift_in_cm⁻¹": 1035, "highest_vibration_at_Γ_with_the_longitudinal_shift_in_cm⁻¹": 1101}, "notes_on_the_results": {"notes": ["Electronic permittivity ε∞, with the ions held: 2.75 in the plane of a and b and 2.78 along c, with a mean of 2.76. Well below the gap and above the vibrations, the mean gives a refractive index of 1.662, and the birefringence is 0.008, with the higher index for a field along c.", "Born charges in e, as means over directions: Ca +2.40 (principal values +2.10, +2.37 and +2.71), Mg +1.92 (principal values +1.61, +2.08 and +2.08), Si +2.82, O1 −1.89 (principal values −2.78, −1.56 and −1.32), O2 −1.75 (principal values −2.22, −1.61 and −1.42), O3 −1.74 (principal values −2.00, −1.69 and −1.53).", "Static permittivity, with the ions free and the cell held: 11.8 in the plane of a and b and 6.99 along c, with a mean of 10.2. Of the 7.42 that the ions add to the mean, 3.77 comes from the vibration at 132 cm⁻¹ (kinetic energy 50% Ca and 40% O) and 0.60 from that at 188 cm⁻¹ (58% Ca and 38% O). The lowest vibration that adds 0.1 or more is at 74 cm⁻¹ (56% O and 29% Ca), and adds 0.26. The polar vibrations' mean frequency, weighted by what each adds and taken over inverse squares, is 154 cm⁻¹.", "Optical vibrations at Γ, without the longitudinal shift, run from 57 to 1035 cm⁻¹, and number 69. The lowest one's kinetic energy is 49% Ca and 47% O, and the highest one's 76% O and 23% Si. With the field that a long polar wave brings, the highest frequency in any direction is 1101 cm⁻¹, and that vibration's kinetic energy is 52% O and 48% Si."]}, "run_times": {"this_calculation": ["Our DFT code, r²SCAN+D3 DFPT Γ-point phonons, permittivity and Born charges with their ground state (24 atoms, 45 k-points): 3.4 min on 16 vCPUs (AMD EPYC)."]}}